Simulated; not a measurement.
{"formula": "LaRhPdSn2", "space_group": "P2_1/m", "property": "orbital make-up of the electronic states", "method": {"name": "r²SCAN, with Löwdin's projections of the states", "program": "our DFT code", "known_error": "In our tests on 61 crystals, our DFT code and VASP agreed within 0.05 eV on a centre and 1 point on a share nine times in ten, but another choice of orbitals often changes a share by 10 to 60% of itself, and typically moves a centre by 0.1 eV, or by 0.3 for an early metal's d and 0.7 for a metal's p."}, "notes": ["Our DFT code projects the states on free atoms' orbitals, made orthogonal by Löwdin's method, and our own script averages over energy, so counts and shares are approximate.", "A shell's centre is the mean energy of the middle 80% of its filled states, over all its element's atoms, and its marks are the means around their 10% and 90% points. Its count includes its share of the bonds, so a formally empty shell has one too.", "Energies are from the Fermi level, and states are counted down to −12 eV, or −17 for La 5d, Sn 5s and Sn 5p. A shell may have gaps between its marks, so its centre is a mean and needn't be a level. Weight in a distant band can pull a mark far out, and the centre too.", "Densities of states are of both spins, and are converged to about 5%, except beside narrow peaks and in dips. Those at the Fermi level are averaged over about 0.1 eV, so beside a steep edge they take in its tail.", "The rest of the states lies in shells that aren't named, such as most elements' outer s, or in no orbital, as between the atoms. Most metals' empty p shells aren't projected on, so their neighbours' counts and shares take in part of that weight.", "The d shell of La is wide enough to take in part of the neighbours' states, so its weight in the filled states and at the Fermi level can be too high.", "The f shell of La is empty in the free atom, so its count is mixed in from other states, and its weight in the filled states and at the Fermi level depends much on the projection.", "These states are calculated without spin–orbit coupling, which would split Sn 5p."], "values": {"filled_shells": {"La 5d": {"electrons_per_atom": 2.0, "centre_eV": -2.24, "lower_mark_eV": -6.7, "upper_mark_eV": -0.3}, "La 4f": {"electrons_per_atom": 0.2, "centre_eV": -1.69, "lower_mark_eV": -4.5, "upper_mark_eV": -0.2}, "Rh 4d": {"electrons_per_atom": 8.5, "centre_eV": -2.35, "lower_mark_eV": -4.0, "upper_mark_eV": -1.0}, "Pd 4d": {"electrons_per_atom": 9.3, "centre_eV": -3.24, "lower_mark_eV": -4.4, "upper_mark_eV": -1.9}, "Sn 5s": {"electrons_per_atom": 1.3, "centre_eV": -7.74, "lower_mark_eV": -9.1, "upper_mark_eV": -3.4}, "Sn 5p": {"electrons_per_atom": 2.6, "centre_eV": -2.85, "lower_mark_eV": -5.2, "upper_mark_eV": -0.5}}, "states_at_the_fermi_level_per_eV_per_atom": 0.56, "mean_states_per_eV_per_atom_in_ranges_from_the_fermi_level": {"−1.5 to 0 eV": 0.64, "−0.3 to 0 eV": 0.61, "0 to 0.3 eV": 0.5, "0 to 1.5 eV": 0.46}, "shares_at_the_fermi_level_percent": {"Sn 5p": 34, "La 5d": 27, "Rh 4d": 17, "Pd 4d": 9, "Sn 5s": 3, "La 4f": 3, "the rest": 6}, "states_at_the_fermi_level_per_eV_per_atom_of_its_element": {"La 5d": 0.77, "La 4f": 0.09, "Rh 4d": 0.48, "Pd 4d": 0.26, "Sn 5s": 0.045, "Sn 5p": 0.47}}, "structure": {"cell": {"a": 4.691, "b": 4.651, "c": 10.252, "beta": 91.99}, "sites": [["La", "2e", 0.2392, 0.25, 0.2479], ["Rh", "2e", 0.2643, 0.25, 0.6244], ["Pd", "2e", 0.7971, 0.25, 0.0015], ["Sn", "2e", 0.2844, 0.25, 0.8752], ["Sn", "2e", 0.7548, 0.25, 0.5009]], "relaxed_in": "r²SCAN", "starting_structure": "a calculated one from the Open Quantum Materials Database"}, "ground_state": {"method": "r²SCAN", "program": "our DFT code", "energy_above_hull_meV_per_atom": 0, "magnetic_order": "none"}, "notes_on_the_results": {"notes": ["Within 1.5 eV of the Fermi level the density of states, per eV and atom and averaged over about 0.1 eV, is highest (0.75) at −0.75 eV. Within 1.5 eV of the Fermi level it is lowest (0.37) at +1.40 eV."]}, "run_times": {"this_property": ["Our DFT code, r²SCAN single point with density of states (10 atoms, 256 k-points, 1,372-point k-mesh for the density of states): 49 s on 16 vCPUs (AMD EPYC)."]}}